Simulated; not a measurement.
{"formula": "PbSO4", "space_group": "Pnma", "property": "relaxed structure and ground state", "method": {"name": "PBEsol", "program": "VASP 6.6.1", "in_general": "The crystal is relaxed with density functional theory in VASP, a plane-wave PAW code, using PBEsol, a GGA functional, with spin. DFT starts from a learned potential's guess (PET-MAD or PET-OMat) where that lies near the starting structure, and from the starting structure too where the guess goes far. A few collinear magnetic orders are tried wherever a moment survives, and the relaxation keeps the starting symmetry unless such an order lowers it. All this is at 0 K, for perfectly ordered crystals, without zero-point energy, spin–orbit coupling, a Hubbard U or long-range dispersion forces. VASP gives the energies, forces and stresses, and our own optimiser moves the atoms and the cell, with the stress corrected for the finite cutoff.", "caveats": ["Spin–orbit coupling, which is left out, may narrow this gap. In our tests on 186 insulators with lead, pooled over methods from PBE and r²SCAN to hybrids and G₀W₀, it took 0.3 eV off the gap in the median, and up to 1.4."]}, "values": {"volume_Å3_per_atom": 13.2, "density_g_per_cm3": 6.36, "formation_energy_eV_per_atom": -1.518, "band_gap_eV": 4.06, "least_direct_gap_eV": 4.31, "magnetic_order": "none"}, "structure": {"cell": {"a": 8.43, "b": 5.395, "c": 6.963}, "sites": [["Pb", "4c", 0.1908, 0.25, 0.1683], ["S", "4c", 0.0643, 0.25, 0.6826], ["O", "4c", 0.1962, 0.25, 0.5401], ["O", "4c", 0.4063, 0.25, 0.9074], ["O", "8d", 0.0812, 0.0243, 0.8077]], "relaxed_in": "PBEsol", "starting_structure": "a measured one from the Crystallography Open Database", "before_relaxation": {"space_group": "Pnma", "cell": {"a": 8.48, "b": 5.398, "c": 6.958}, "sites": [["Pb", "4c", 0.1878, 0.25, 0.1672], ["S", "4c", 0.0638, 0.25, 0.6837], ["O", "4c", 0.1928, 0.25, 0.5474], ["O", "4c", 0.4079, 0.25, 0.9047], ["O", "8d", 0.0809, 0.0253, 0.809]]}}, "measured": ["Measured at an unlisted temperature: a = 8.480 Å, b = 5.398 Å and c = 6.958 Å (Antao, American Mineralogist, 2012; COD 9015524). The relaxed volume is 0.6% smaller. In the measured cell, the relaxed fractional coordinates put every atom within 0.06 Å of its measured place."], "notes_on_the_results": {"notes": ["Relaxed PbSO₄: space group Pnma, 24 atoms in the primitive cell, 13.20 Å³ per atom, 6.36 g/cm³", "Neighbours: Pb has 10 O at 2.57 to 3.00 Å [2 more O at 3.27 Å]. S has 4 O (1 at 1.47, 1 at 1.49 and 2 at 1.50 Å). O1 has 1 S at 1.49 Å and 3 Pb (1 at 2.59 and 2 at 3.00 Å). O2 has 1 S at 1.47 Å and 1 Pb at 2.57 Å (S–O–Pb 160°). O3 has 1 S at 1.50 Å and 3 Pb (1 at 2.61, 1 at 2.73 and 1 at 2.94 Å).", "Formation energy: −1.518 eV per atom, from fcc Pb (space group Fm-3m), orthorhombic S₈ (space group Fddd) and O₂ molecules.", "Magnetism: no moments survive from a start with parallel spins.", "Band gap (PBEsol): 4.06 eV, indirect, from a point near k = (0, 0.25, 0) to the zone-boundary point k = (0, 0.5, 0.5). The least direct gap is 4.31 eV, at the zone-boundary point k = (0, 0.5, 0.5). Spin–orbit coupling, which is left out, may narrow this gap. In our tests on 186 insulators with lead, pooled over methods from PBE and r²SCAN to hybrids and G₀W₀, it took 0.3 eV off the gap in the median, and up to 1.4. Here k is in the reciprocal axes of the conventional cell."]}, "run_times": {"this_calculation": ["VASP, PBEsol single point (24 atoms, 16 k-points, spin-polarised, light settings): 55 s on 32 vCPUs (AMD EPYC).", "The learned potential PET-OMat, finite-difference Hessian to precondition DFT's relaxation, 2 runs (24 atoms): 9 to 10 s each on 4 vCPUs (Intel Xeon).", "VASP, PBEsol relaxation, 2 runs (24 atoms): 2.4 min (16 k-points, 5 steps) and 3.9 min (72 k-points, 3 steps) on 32 vCPUs (AMD EPYC).", "VASP, PBEsol single point with band energies (24 atoms, 36 k-points, bands at 80 k-points): 3.5 min on 32 vCPUs (AMD EPYC).", "Together these used 5.7 vCPU-hours."]}}